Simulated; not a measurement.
{"material": "amorphous SiO₂/largely crystalline HfO₂ with an oxide layer of In, at 3.6×10¹⁴ cations/cm²", "family": "thinner and thicker dipole layers between amorphous silica and largely crystalline hafnia", "design": {"dopant": "In", "codopant": null, "share": 50, "cations": 4}, "added_cations_1e14_per_cm2": {"In": 3.63}, "method": "Learned potentials made this structure. NEP89 quenched the two films, and PET-MAD relaxed them, and then, with every mass set to 25 u, melted the middle of the stack at 5000 K, held it at 3200 K for 4.5 ps, cooled it to 1400 K in 9 ps and then to 100 K, and relaxed it. r²SCAN at 500 eV (PAW, Γ point, dipole correction) then relaxed it for up to 12 steps, towards 0.12 eV/Å. Atoms tagged 0 stayed where the potentials put them, and those tagged 2 moved as one body. The undoped stacks' and crystalline oxides' values were calculated beforehand in the DFT code, with the same PAW files. A threshold shift is the vacuum step of a blank, which is the same stack with a layer of HfO₂, less this stack's. The blank's layer has as many cations as this one. What HSE06 adds to the blank is taken from a blank with eight. No cell was tested for whether bonds still join the silica to the hafnia.", "check_against_measurements": "At this dose the method failed its check. With La, Al and Y, mean shifts from the blank were 0.165 V off, where predicting no shift gives 0.166, though the three came out in the measured order. From the stack with no layer, which wasn't the check's zero, they were 0.05 V off. The measured values were interpolated or scaled from other doses, and the other elements and quantities are unchecked at this one. No measured shift was compared for In.", "limits": "There is no silicon channel, gate metal or fixed charge, and the layer was put at the interface by hand. The potentials have no explicit long-range electrostatics. PET-MAD's energies favour large dipoles more than r²SCAN's do, so it probably exaggerates differences between layers. The slab's free faces can set its gap. The melt's height is fixed by an assumed volume for each oxide, which the added thickness mostly repeats.", "note": "This is one small glass. Its step scatters from glass to glass by 0.6 to 1.2 V, depending on the layer, so only the mean of many is a prediction. A state's shares are as the DFT code divides it among the atoms, and another division would give other shares.", "zero_of_the_shifts": "The blank only adds HfO₂ to HfO₂, which should shift nothing, yet its vacuum step lies 0.21 ± 0.05 V from that of the stack with no layer, for an unknown cause. So the zero of these shifts is unsure by about that much, and those from the blank were mostly more negative than the measured ones. This layer's mean shift is negative from the blank and positive from the stack with no layer, so the calculation doesn't show which way it moves a threshold.", "threshold_shift_of_all_cells_V": {"mean": -0.152, "standard_error": 0.062, "cells": 127, "mean_from_the_stack_with_no_layer": 0.06}, "r2SCAN": {"vacuum_step_hafnia_less_silica_eV": -1.922, "slab_gap_eV": 3.506, "highest_filled_state_shares": {"Si": 0.04, "O": 0.94, "Hf": 0.0, "In": 0.02}, "lowest_empty_state_shares": {"Si": 0.05, "O": 0.53, "Hf": 0.07, "In": 0.35}, "threshold_shift_V": 0.321, "largest_force_left_eV_per_angstrom": 0.092, "dopants": {"In": {"effective_coordination_number": 4.32, "oxygen_bond_angstrom": 2.132, "share_of_its_oxygens_on_Si": 0.67, "share_of_its_oxygens_on_Hf": 0.47}}, "Si_O_Si_bridges": 41, "oxygens_on_one_Si": 14, "O_O_bonds": 0}, "structure_from_the_learned_potentials": {"cell_angstrom": [10.5, 10.5, 28.0], "elements": "Si Si O O Si O O Si O Si Si Si O O O O Si Si O O O O Si O O O O O Si O Si O O O O O Si O Si O Si O O O O O O O O O Si O Si Si Si Si O Si O O O O O Si Si O O O O O O Si O O O O O O Hf O O O O O Hf O O Hf O Hf O O Hf O O O Hf Hf O Hf Hf O O Hf O O O O Hf Hf O Hf Hf Hf O O O O Hf O O O O O O O Hf O Hf Hf O O Hf O O O O Hf Hf Hf O Hf O O O O O O In O In In In O", "tags": "1001111011100101110100101010010110101001110001111110100011100001001110101122122121122222211111211212222112122221212111122211111121222121212111221111111111", "positions_angstrom": [[4.114, 4.669, 14.233], [10.06, 7.42, 6.426], [2.42, 7.739, 7.564], [3.824, 8.241, 9.896], [9.484, 2.477, 15.651], [0.614, 3.382, 9.631], [6.394, 4.267, 10.79], [6.4, 3.985, 6.972], [7.062, 9.847, 13.536], [0.861, 0.536, 12.13], [6.294, 2.684, 14.659], [7.18, 6.887, 6.119], [9.618, 8.591, 7.477], [7.155, 3.969, 15.2], [2.889, 2.609, 8.488], [0.145, 9.543, 12.138], [0.694, 3.216, 11.268], [7.648, 3.916, 9.777], [6.654, 5.325, 6.029], [0.067, 4.54, 11.978], [2.307, 5.9, 5.768], [6.117, 7.909, 5.389], [4.937, 4.779, 11.258], [0.992, 3.598, 6.962], [4.016, 4.184, 10.125], [8.722, 7.001, 5.56], [10.107, 7.088, 11.103], [6.251, 1.048, 8.536], [8.091, 9.01, 7.842], [4.429, 4.154, 12.669], [3.432, 8.661, 8.414], [1.893, 0.5, 10.803], [2.083, 7.667, 11.646], [0.709, 1.144, 8.409], [8.023, 2.304, 9.865], [4.889, 4.062, 7.541], [9.461, 5.668, 11.617], [2.571, 5.163, 8.242], [4.986, 8.916, 6.014], [0.759, 9.051, 9.674], [1.482, 10.486, 9.3], [4.418, 8.572, 12.549], [0.806, 8.001, 5.521], [0.138, 6.085, 7.186], [6.625, 2.439, 6.391], [1.721, 0.767, 13.461], [10.412, 1.821, 11.748], [8.569, 6.003, 12.932], [10.023, 3.947, 15.147], [8.713, 4.996, 10.329], [3.707, 7.708, 11.407], [2.778, 10.134, 8.407], [0.651, 8.31, 11.144], [1.266, 2.675, 8.297], [3.678, 4.028, 8.608], [6.469, 0.862, 6.911], [4.646, 6.352, 11.39], [6.377, 0.64, 12.749], [4.754, 3.254, 14.839], [7.447, 4.266, 8.171], [7.717, 10.283, 6.855], [4.834, 8.659, 7.62], [3.55, 8.438, 5.327], [7.327, 0.793, 9.731], [1.484, 5.181, 7.017], [7.299, 7.582, 7.605], [2.199, 3.162, 11.773], [8.055, 9.851, 9.286], [8.374, 2.605, 16.943], [5.354, 0.035, 5.986], [6.69, 0.488, 11.168], [2.321, 7.546, 5.949], [4.803, 0.668, 13.04], [2.644, 0.759, 18.999], [3.801, 4.319, 22.622], [6.246, 7.813, 22.67], [7.97, 0.832, 18.977], [6.566, 6.061, 20.858], [7.683, 0.813, 21.137], [0.084, 5.986, 16.538], [3.845, 6.058, 20.661], [0.043, 0.842, 18.843], [5.143, 7.77, 18.761], [9.1, 9.561, 20.661], [7.684, 4.312, 21.144], [9.054, 7.814, 22.618], [3.8, 0.814, 22.613], [2.434, 7.81, 21.139], [6.241, 0.809, 22.662], [1.383, 4.339, 16.357], [5.523, 5.795, 17.374], [9.213, 1.161, 14.82], [9.318, 9.616, 18.531], [10.107, 8.026, 15.129], [9.048, 0.815, 22.614], [8.111, 6.048, 16.997], [1.008, 7.896, 16.726], [10.348, 6.061, 22.247], [10.445, 7.786, 18.438], [2.435, 4.312, 21.144], [5.099, 9.559, 22.241], [6.565, 2.563, 20.855], [1.32, 9.562, 20.86], [6.888, 4.336, 17.169], [2.657, 2.504, 17.006], [6.245, 4.308, 22.673], [2.643, 7.838, 19.041], [9.093, 2.566, 20.661], [5.097, 6.06, 22.249], [2.431, 0.813, 21.142], [3.844, 2.569, 20.663], [9.484, 5.959, 18.49], [7.686, 7.811, 21.143], [3.917, 2.475, 18.56], [1.316, 6.061, 20.852], [0.274, 2.284, 16.698], [5.71, 2.885, 17.805], [7.936, 7.852, 18.951], [9.522, 2.588, 18.637], [9.052, 4.319, 22.619], [3.848, 9.559, 20.657], [1.314, 2.562, 20.852], [5.49, 9.435, 16.984], [5.065, 0.684, 18.74], [3.102, 4.321, 18.995], [0.139, 4.271, 18.453], [1.491, 0.723, 17.343], [7.97, 9.628, 16.995], [10.347, 9.56, 22.248], [3.774, 6.195, 18.492], [0.996, 7.809, 22.669], [0.99, 0.813, 22.671], [5.096, 2.562, 22.248], [6.32, 1.381, 15.61], [0.995, 4.309, 22.669], [8.035, 4.306, 18.964], [3.804, 7.812, 22.612], [3.99, 9.427, 18.481], [10.346, 2.562, 22.246], [6.649, 7.735, 17.344], [2.579, 9.479, 16.94], [6.555, 0.694, 17.406], [6.57, 9.56, 20.85], [9.094, 6.063, 20.661], [0.088, 9.797, 16.894], [2.454, 6.184, 16.965], [4.794, 6.082, 14.463], [6.861, 2.153, 13.233], [9.024, 6.121, 14.918], [2.565, 4.513, 14.766], [8.697, 9.609, 14.902], [5.778, 7.863, 13.811], [3.317, 1.926, 12.822], [7.22, 7.681, 15.238]]}, "structure_after_r2SCAN": {"cell_angstrom": [10.5, 10.5, 28.0], "elements": "Si Si O O Si O O Si O Si Si Si O O O O Si Si O O O O Si O O O O O Si O Si O O O O O Si O Si O Si O O O O O O O O O Si O Si Si Si Si O Si O O O O O Si Si O O O O O O Si O O O O O O Hf O O O O O Hf O O Hf O Hf O O Hf O O O Hf Hf O Hf Hf O O Hf O O O O Hf Hf O Hf Hf Hf O O O O Hf O O O O O O O Hf O Hf Hf O O Hf O O O O Hf Hf Hf O Hf O O O O O O In O In In In O", "tags": "1001111011100101110100101010010110101001110001111110100011100001001110101122122121122222211111211212222112122221212111122211111121222121212111221111111111", "positions_angstrom": [[4.501, 4.631, 14.149], [10.06, 7.42, 6.426], [2.42, 7.739, 7.564], [3.826, 8.233, 9.895], [9.945, 2.251, 15.378], [0.65, 3.38, 9.638], [6.535, 4.396, 10.747], [6.4, 3.985, 6.972], [7.261, 9.791, 13.404], [0.944, 0.587, 12.17], [6.737, 2.67, 14.505], [7.18, 6.887, 6.119], [9.618, 8.591, 7.477], [7.768, 3.849, 14.99], [2.889, 2.609, 8.488], [0.186, 9.597, 12.209], [0.813, 3.252, 11.266], [7.737, 3.919, 9.744], [6.654, 5.325, 6.029], [0.233, 4.618, 11.93], [2.307, 5.9, 5.768], [6.117, 7.909, 5.389], [5.043, 4.77, 11.201], [0.992, 3.598, 6.962], [4.145, 4.1, 10.094], [8.722, 7.001, 5.56], [10.176, 7.133, 11.099], [6.251, 1.048, 8.536], [8.091, 9.01, 7.842], [4.71, 4.026, 12.61], [3.432, 8.661, 8.414], [1.928, 0.522, 10.808], [2.142, 7.766, 11.723], [0.709, 1.144, 8.409], [8.055, 2.294, 9.856], [4.889, 4.062, 7.541], [9.572, 5.665, 11.51], [2.571, 5.163, 8.242], [4.986, 8.916, 6.014], [0.766, 9.093, 9.72], [1.496, 10.507, 9.307], [4.587, 8.545, 12.516], [0.806, 8.001, 5.521], [0.138, 6.085, 7.186], [6.625, 2.439, 6.391], [1.891, 0.79, 13.45], [10.52, 1.893, 11.814], [8.634, 5.914, 12.804], [10.49, 3.735, 14.923], [8.881, 4.961, 10.217], [3.762, 7.72, 11.418], [2.778, 10.134, 8.407], [0.706, 8.362, 11.187], [1.266, 2.675, 8.297], [3.678, 4.028, 8.608], [6.469, 0.862, 6.911], [4.572, 6.292, 11.37], [6.516, 0.6, 12.698], [5.318, 3.404, 14.881], [7.447, 4.266, 8.171], [7.717, 10.283, 6.855], [4.834, 8.659, 7.62], [3.55, 8.438, 5.327], [7.344, 0.791, 9.704], [1.484, 5.181, 7.017], [7.299, 7.582, 7.605], [2.334, 3.187, 11.719], [8.078, 9.851, 9.278], [8.862, 2.352, 16.696], [5.354, 0.035, 5.986], [6.651, 0.446, 11.1], [2.321, 7.546, 5.949], [4.971, 0.718, 13.133], [3.212, 0.548, 18.705], [4.425, 4.126, 22.347], [6.87, 7.62, 22.395], [8.558, 0.655, 18.714], [7.19, 5.868, 20.583], [8.307, 0.621, 20.863], [0.56, 5.807, 16.241], [4.469, 5.865, 20.387], [0.626, 0.631, 18.562], [5.704, 7.602, 18.48], [9.724, 9.368, 20.386], [8.307, 4.12, 20.869], [9.678, 7.621, 22.344], [4.424, 0.621, 22.338], [3.058, 7.618, 20.864], [6.865, 0.616, 22.388], [1.785, 4.118, 16.151], [6.049, 5.615, 17.128], [9.599, 0.964, 14.522], [9.892, 9.418, 18.234], [10.512, 7.814, 14.836], [9.671, 0.623, 22.339], [8.621, 5.898, 16.751], [1.504, 7.708, 16.354], [10.972, 5.868, 21.972], [11.022, 7.599, 18.115], [3.058, 4.12, 20.869], [5.723, 9.366, 21.966], [7.189, 2.371, 20.58], [1.944, 9.369, 20.585], [7.411, 4.168, 16.966], [3.149, 2.306, 16.753], [6.869, 4.116, 22.398], [3.236, 7.657, 18.793], [9.717, 2.374, 20.386], [5.721, 5.867, 21.974], [3.055, 0.62, 20.867], [4.468, 2.376, 20.388], [10.038, 5.794, 18.208], [8.31, 7.618, 20.868], [4.449, 2.286, 18.289], [1.939, 5.868, 20.578], [0.748, 2.032, 16.406], [6.264, 2.746, 17.666], [8.53, 7.666, 18.682], [10.069, 2.348, 18.353], [9.676, 4.126, 22.344], [4.471, 9.366, 20.382], [1.938, 2.369, 20.577], [6.018, 9.279, 16.687], [5.631, 0.504, 18.462], [3.645, 4.131, 18.738], [0.68, 4.067, 18.14], [2.046, 0.51, 17.036], [8.505, 9.46, 16.729], [10.97, 9.368, 21.974], [4.304, 6.008, 18.21], [1.62, 7.616, 22.394], [1.614, 0.62, 22.396], [5.72, 2.369, 21.973], [6.717, 1.341, 15.424], [1.618, 4.116, 22.395], [8.616, 4.125, 18.693], [4.427, 7.619, 22.337], [4.541, 9.25, 18.188], [10.969, 2.369, 21.971], [7.187, 7.58, 17.088], [3.104, 9.254, 16.657], [7.115, 0.545, 17.143], [7.194, 9.367, 20.575], [9.717, 5.871, 20.386], [0.615, 9.604, 16.575], [2.919, 5.994, 16.742], [5.049, 6.11, 14.299], [7.129, 2.101, 13.044], [9.416, 5.904, 14.686], [2.96, 4.306, 14.572], [9.104, 9.402, 14.563], [6.066, 7.868, 13.696], [3.474, 1.931, 12.724], [7.625, 7.563, 14.995]]}, "run_times": ["melt and quench of 2 cells with the learned potential PET-MAD, 64 runs (154 atoms): 1,990 to 5,156 s each on 4 vCPUs (AMD EPYC, Intel Xeon).", "r²SCAN relaxation, 127 runs (154 atoms): 94 to 569 s each on 16 vCPUs (AMD EPYC, Intel Xeon).", "HSE06 single point, 4 runs (154 atoms): 332 to 412 s each on 16 vCPUs (AMD EPYC)."]}